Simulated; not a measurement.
{"formula": "TcO2F", "space_group": "Imma", "property": "plasma frequency and Fermi velocity", "method": {"name": "r²SCAN", "program": "The DFT code and BoltzTraP2 26.3.1", "known_error": "In our tests on 28 metals, its plasma frequencies missed the measured ones by 13% in the median and were mostly too high, most of all in the magnets Fe and FeSn, at 1.7 and 2.6 times the measured."}, "notes": ["BoltzTraP2 interpolated the bands from 729 irreducible k-points. The sums over the Fermi surface are at 300 K, without spin–orbit coupling. The plasma frequency is Drude's, unscreened. All electrons are taken to have one mean free path λ, which isn't calculated. Correlations that make electrons heavier are left out."], "structure": {"cell": {"a": 5.46, "b": 7.385, "c": 5.459}, "sites": [["Tc", "4e", 0, 0.25, 0.0317], ["O", "4a", 0, 0, 0], ["O", "4c", 0.25, 0.25, 0.25], ["F", "4d", 0.25, 0.25, 0.75]], "relaxed_in": "r²SCAN", "starting_structure": "a calculated one from the Alexandria database"}, "values": {"plasma_frequency_eV": 4.6, "rms_fermi_velocity_1e5_m_per_s": 5.11, "resistivity_times_mean_free_path_1e-16_ohm_m2": 12.5, "lowest_plasma_frequency_eV": 3.35, "highest_plasma_frequency_eV": 5.32, "resistivity_times_mean_free_path_along_best_axis_1e-16_ohm_m2": 9.53, "resistivity_times_mean_free_path_along_worst_axis_1e-16_ohm_m2": 21.8}, "ground_state": {"method": "r²SCAN", "program": "dft", "energy_above_hull_meV_per_atom": 0, "magnetic_order": "none"}, "notes_on_the_results": {"notes": ["The plasma frequency is 5.32 eV along a, 4.89 along b and 3.35 along c, with a root mean square of 4.60. On their own k-mesh, these sums have 0.43 states per eV and atom at the Fermi level.", "The resistivity times λ is 9.53 × 10⁻¹⁶ Ω m² along a, 11.1 along b and 21.8 along c, with a harmonic mean of 12.5.", "The remaining notes are on the crystal's structure and ground state.", "The crystal's relaxation began in space group Ima2 with 8 atoms in the primitive cell, and ended within 0.03 Å of the higher symmetry of space group Imma."]}, "run_times": {"this_property": ["r²SCAN single point with band energies (8 atoms, 432 k-points, bands at 125 k-points): 31 s on 4 vCPUs (AMD EPYC).", "r²SCAN single point with band energies, 4 runs (8 atoms, 432 k-points): from 6 s (bands at 320 k-points) to 16 s (bands at 729 k-points) on 16 vCPUs, summing to 51 s.", "BoltzTraP2, band interpolation and Boltzmann transport, 3 runs (8 atoms): from 4 s (3 bands, 125 irreducible k-points) to 6 s (4 bands, 729 irreducible k-points) on 4 vCPUs (AMD EPYC), summing to 15 s.", "Together these used 17 vCPU-minutes."]}}